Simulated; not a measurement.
{"film": "amorphous Ga–Zn oxide (Ga:Zn = 5:1)", "defect": "one added H", "series": "Added H atoms in amorphous Ga–Zn oxide (Ga:Zn = 5:1), from site to site", "method": "Plane-wave PAW DFT in our DFT code, at the one k-point (¼, ¼, ¼) and at the film's own fixed lattice. r²SCAN found the structures, with the middle of a smooth cutoff at 330 eV in the searches and then at 540 eV. HSE06, DD-PBE0 and HISS are single points at those structures, at 510 eV. DD-PBE0 has 1/ε∞ = 0.309 of exact exchange, by the film's calculated ε∞, and HISS is a double range-separated hybrid. An even number of electrons was relaxed without spin, and then tested for a lower magnetic state in r²SCAN, but in the hybrids only at saddles with a narrow gap. \"HSE06, relaxed\" is no single point, but has each structure converged again in HSE06. At each charge DFT relaxed starting structures about the site, and for a full shell that stayed there a learned potential proposed more. The lowest form at the site was taken, which needn't be the lowest in the cell. Where hops were searched, it then settled, step by step, into any lower minimum that it reaches with its electrons kept, either over less than 0.2 eV or, if that minimum is no hop away, by a way no higher than its lowest hop. Values are for the settled form unless they say otherwise. H was searched throughout one sphere, of radius 3.5 Å about an O, so its forms lie at different places. At +1 it's a hydroxyl. At −1 it was searched as H⁻ on metal, and separately as a hydroxyl beside two electrons that metals trap within 4.2 Å of the H, and a level takes the lower of those in each method unless it says otherwise. That second search mostly began by drawing two metals together as the O between them made way. It had no learned potential, hops or settling, so how fast its form arises is unknown, and charge 0 wasn't started from it. A hop moves an O or H by over 1.5 Å to another site, or changes what an H is bonded to. It keeps any trapped electrons at every minimum and saddle on its way, and in r²SCAN has a barrier back of at least 0.15 eV. Its barrier is r²SCAN's highest saddle over the start, with no zero-point energy or correction for images. Where it has several, those within 0.1 eV of that one were tested too, and some lower ones, as where its prefactor is large. Its rate adds the waiting time over any of them that lengthens the wait by a quarter or more in some method. An untested one may still be the slowest. A rate is along that one way, and counts no time in any minimum but the start. A hop's end may fall further. A single hop may be undone, so these aren't the activation energies of diffusion. Climbing-image nudged elastic bands (NEBs) ran towards the likeliest neighbouring minima. A saddle was sought at each hump, and any that converged was relaxed down both sides, until saddles, or NEBs with no hump, joined the two ends, or a few rounds had run. The lowest hops found are given, with each sort of end in turn. Rates are from harmonic transition-state theory with quantum modes and no thermal expansion, times Skodje and Truhlar's tunnelling factor for a parabolic barrier. A prefactor is one saddle's rate divided by exp(−barrier/kT), so it includes the zero-point energy, which the barrier leaves out. Every method's rate has r²SCAN's prefactor, in which any other mode within 15 cm⁻¹ of zero counts as 15. The modes are the whole cell's, at the lower cutoff. Structures and charges are r²SCAN's. In, Ga and Zn count as bonded to O within 2.65, 2.35 and 2.5 Å, and to H within 2.45, 2.2 and 2.25. A bond to O is broken or made if it passes that by 0.15 Å on both sides. Coordinates are in Å from the O, the vacant site, the H or the middle of two H.", "film's_making": "The film is modelled by 8 cubic, periodic and stoichiometric cells of 174 atoms, with no surface and no hydrogen of their own. A learned potential cooled each from a melt, at 10 K/ps from 1,900 to 700 K, at no pressure. r²SCAN relaxed the cells to zero pressure, though a cube keeps a shear stress of about 1 GPa, and aged them: it put a vacancy (neutral, and +2) or a proton at each O, or a hydride beside each metal atom, relaxed, undid that and relaxed again, and kept any form that was over 0.04 eV lower with no O–O or metal–metal bond. A wider search can still find lower ones. A sputtered or ALD film isn't made so, and its structure may differ.", "known_errors": "At 34 sites r²SCAN's search was repeated with twice the effort and another seed. Of their 50 lowest barriers, 37 stayed within 0.05 eV. The rest moved by a median of 24%, and three several-fold, mostly as the defect began in another form. At the full cutoff and with opposite finite differences, 12 hops' r²SCAN prefactors moved by 0.08 of a decade (root mean square; 20%), but the harmonic approximation itself wasn't tested. Converged again in cells eight times as large, in r²SCAN at the lower cutoff, 61 barriers moved by 0.10 eV (root mean square; 12% of their mean), and most where the defect rearranges the film widely. Nine more had saddles whose filled level lay over r²SCAN's conduction edge or within 0.3 eV of it, and at least four of those ionised. Even with their electrons kept at the defect, the nine fell by 25% on average (17% in HSE06 at those structures), and two by over 75%. At the same structures, 31 r²SCAN barriers differed in VASP by 0.05 eV (root mean square; 6%). Against the RPA at the same structures, 36 barriers of defects with H were on average 12% lower in r²SCAN, and 7 to 8% in HSE06 and DD-PBE0, while HISS's scattered by 12%. For 24 of bare vacancies, the root mean square difference was 5% in HSE06 and DD-PBE0, 10% in r²SCAN and 14% in HISS. ", "lab_check": "We found no measurement of single hops in a film, or of H⁻'s, so only H⁺'s long-range diffusion was tested. For H⁺ in crystalline In₂O₃, HSE06's diffusivity at 450 °C was 6 times the measured one, within our bar of 30 times, but its activation energy was 44% (0.21 eV) too high, which misses our bar of 25%. In amorphous InGaZnO₄, HSE06's diffusivity (a geometric mean of eight cells) was off from four measured ones by a factor of 12 (from the logarithms' root mean square), within the bar of 30, being about 12 times too low at 100 °C and 19 times too high at 400. Its activation energy was 54% (0.44 eV) over the slope through those four, which misses the bar of 25%, and the other methods' were 46 to 68% over. The search was widened after the first comparison, in which HSE06 had a factor of 14 and 61%. The four are from one study, by way of a later paper's figure, of films rich in H whose ratio we took to be 1:1:1, and don't lie on one line: deuterium's slope up to 200 °C is 0.89 eV, and H's from 300 °C is 1.29. In crystalline ZnO, where we set no bar as measured slopes disagree, HSE06's diffusivity at 300 °C was about 85 times two measured ones, which traps may lower. Models of films' anneals and transistors' drift that were built on like calculations have missed their tests against measurements.", "cell": {"atoms": "Ga60 Zn12 O102", "side_Å": 12.8, "film's_density_g/cm³": 5.2}, "site": "cell 8, site 133, an O that was chosen at random, apart from its cell's others", "charges": [{"charge": "+1", "start": {"hydrogen_is": "a hydroxyl", "hydrogen": [{"nearest_O_Å": 1.008, "next_O_Å": 1.54, "between_those_O_Å": 2.55, "nearest_O's_metals": "Zn at 1.88 Å (4 O), Ga at 1.89 Å (4 O)", "Bader_charge_e": 0.64}]}, "search": "33 relaxations at neighbouring places, 46 NEBs and 56 saddles", "hops": [{"hop": "the proton moves to another O", "saddles_on_the_way": 2, "at_the_highest": "a rearrangement on the way", "H_moves_Å": [0.59], "film's_change": {"furthest_move": "Ga by 1.19 Å", "move_over_0.5_Å": "1 Ga and 1 O", "bonds_broken": "1 Ga–O", "bonds_made": "1 Ga–O and 1 Zn–O"}, "saddle": {"its_unstable_mode_moves_most": "O", "hydrogen": [{"nearest_O_Å": 1.034, "next_O_Å": 1.53, "between_those_O_Å": 2.56, "nearest_O's_metals": "Zn at 1.98 Å (4 O), Ga at 2.06 Å (4 O), Ga at 2.11 Å (5 O)", "Bader_charge_e": 0.63}], "moving_O's_metals": "Ga at 1.76 Å (4 O), Ga at 1.87 Å (5 O)", "atoms_within_3.5_Å_of_the_moving_O_xyz": "O 0.00 0.00 0.00; Ga -0.76 -0.01 -1.59; Ga 1.58 0.91 0.42; O 1.32 0.69 2.23; O -2.52 0.55 -1.00; O 2.60 0.18 -1.01; O 1.23 2.70 -0.07; Ga 0.82 -2.78 0.65; O 2.27 -1.76 0.95; Zn -2.23 2.06 0.28; O 0.30 0.31 -3.09; O -0.47 -2.56 1.93; O -1.46 -1.39 -2.58; Ga -0.14 1.38 3.06; O -1.14 2.53 1.91; Ga 2.08 0.57 -2.73; O 0.22 -3.33 -1.00", "imaginary_wavenumber_cm⁻¹": 68}, "end": {"hydrogen_is": "a hydroxyl", "hydrogen": [{"nearest_O_Å": 0.989, "next_O_Å": 1.77, "between_those_O_Å": 2.7, "nearest_O's_metals": "Ga at 1.90 Å (5 O), Ga at 1.97 Å (5 O), Zn at 2.31 Å (5 O)", "Bader_charge_e": 0.63}]}, "end_over_the_start_eV": {"r²SCAN": 0.4, "HSE06": 0.44, "DD-PBE0": 0.43, "HISS": 0.44, "HSE06, relaxed": 0.44}, "barrier_eV": {"r²SCAN": 0.78, "HSE06": 0.86, "DD-PBE0": 0.9, "HISS": 0.97, "HSE06, relaxed": 0.87}, "barrier's_range_across_methods": {"eV": 0.19, "percent_of_their_mean": 21}, "zero-point_change_eV": -0.04, "rates": {"100 °C": {"prefactor_THz": 12.0, "log10_of_the_rate_per_second": {"r²SCAN": 2.6, "HSE06": 1.5, "DD-PBE0": 1.0, "HISS": 0.0, "HSE06, relaxed": 1.4}, "range_in_decades": 2.5, "H's_rate_over_D's": 1.1}, "250 °C": {"prefactor_THz": 10.0, "log10_of_the_rate_per_second": {"r²SCAN": 5.5, "HSE06": 4.7, "DD-PBE0": 4.3, "HISS": 3.7, "HSE06, relaxed": 4.6}, "range_in_decades": 1.8, "H's_rate_over_D's": 1.1}, "400 °C": {"prefactor_THz": 8.9, "log10_of_the_rate_per_second": {"r²SCAN": 7.1, "HSE06": 6.5, "DD-PBE0": 6.2, "HISS": 5.7, "HSE06, relaxed": 6.4}, "range_in_decades": 1.4, "H's_rate_over_D's": 1.1}}}, {"hop": "the proton moves to another O", "saddles_on_the_way": 4, "at_the_highest": "H turns on its O", "H_moves_Å": [3.3], "film's_change": {"furthest_move": "O by 1.46 Å", "move_over_0.5_Å": "5 O and 2 Ga", "bonds_broken": "3 Ga–O and 1 Zn–O", "bonds_made": "2 Ga–O and 2 Zn–O"}, "saddle": {"its_unstable_mode_moves_most": "H", "hydrogen": [{"nearest_O_Å": 0.952, "next_O_Å": 2.42, "between_those_O_Å": 3.07, "nearest_O's_metals": "Ga at 1.86 Å (4 O), Zn at 1.87 Å (4 O)", "Bader_charge_e": 0.56}], "atoms_within_3.5_Å_of_the_moving_H_xyz": "H 0.00 0.00 0.00; O -0.91 0.12 -0.25; Ga 2.08 0.02 0.77; O 1.11 1.20 1.79; Ga -1.38 1.87 -0.71; Zn -2.02 -1.31 -0.69; O 1.53 -1.75 1.04; O 2.55 0.82 -0.80; O 0.10 2.85 -0.45; O 0.57 -0.46 -2.93; O -0.73 -0.96 2.83; Ga -0.09 -2.51 1.87; O -1.73 -2.61 0.91; Ga 0.40 0.44 3.31; Ga 2.22 0.20 -2.55; O -1.92 1.48 -2.43", "imaginary_wavenumber_cm⁻¹": 654}, "end": {"hydrogen_is": "a hydroxyl", "hydrogen": [{"nearest_O_Å": 0.982, "next_O_Å": 1.88, "between_those_O_Å": 2.76, "nearest_O's_metals": "Ga at 1.90 Å (4 O), Ga at 2.04 Å (5 O)", "Bader_charge_e": 0.6}]}, "end_over_the_start_eV": {"r²SCAN": 0.51, "HSE06": 0.49, "DD-PBE0": 0.45, "HISS": 0.41, "HSE06, relaxed": 0.5}, "barrier_eV": {"r²SCAN": 1.63, "HSE06": 1.65, "DD-PBE0": 1.62, "HISS": 1.65, "HSE06, relaxed": 1.66}, "barrier's_range_across_methods": {"eV": 0.04, "percent_of_their_mean": 2}, "zero-point_change_eV": 0.0, "rates": {"100 °C": {"prefactor_THz": 19.0, "log10_of_the_rate_per_second": {"r²SCAN": -8.8, "HSE06": -9.0, "DD-PBE0": -8.6, "HISS": -9.0, "HSE06, relaxed": -9.2}, "range_in_decades": 0.5, "H's_rate_over_D's": 1.4}, "250 °C": {"prefactor_THz": 22.0, "log10_of_the_rate_per_second": {"r²SCAN": -2.4, "HSE06": -2.6, "DD-PBE0": -2.3, "HISS": -2.6, "HSE06, relaxed": -2.7}, "range_in_decades": 0.4, "H's_rate_over_D's": 1.3}, "400 °C": {"prefactor_THz": 25.0, "log10_of_the_rate_per_second": {"r²SCAN": 1.2, "HSE06": 1.0, "DD-PBE0": 1.2, "HISS": 1.0, "HSE06, relaxed": 0.9}, "range_in_decades": 0.3, "H's_rate_over_D's": 1.2}}}, {"hop": "the proton moves to another O", "saddles_on_the_way": 3, "H_moves_Å": [2.69], "film's_change": {"furthest_move": "O by 1.65 Å", "move_over_0.5_Å": "4 O and 3 Ga", "bonds_broken": "1 Ga–O and 1 Zn–O", "bonds_made": "2 Ga–O and 2 Zn–O"}, "saddle": {"its_unstable_mode_moves_most": "H", "hydrogen": [{"nearest_O_Å": 1.197, "next_O_Å": 1.26, "between_those_O_Å": 2.38, "nearest_O's_metals": "Ga at 1.84 Å (5 O), Ga at 1.86 Å (5 O)", "Bader_charge_e": 0.61}], "atoms_within_3.5_Å_of_the_moving_H_xyz": "H 0.00 0.00 0.00; O 1.17 0.26 0.03; O -1.09 -0.25 0.59; Ga 0.88 -0.31 1.75; O -0.10 -0.80 -2.15; Ga 1.55 -0.18 -1.73; Ga -1.89 1.40 0.29; O -0.57 2.61 0.46; Zn -2.43 -1.55 0.28; O 0.55 1.77 -2.28; O 0.29 1.01 2.85; O 0.77 -2.14 2.07; Zn -1.12 0.85 -2.79; O -2.58 1.06 -1.42; Ga 0.58 2.95 -0.90", "imaginary_wavenumber_cm⁻¹": 885}, "end": {"hydrogen_is": "a hydroxyl", "hydrogen": [{"nearest_O_Å": 0.987, "next_O_Å": 1.81, "between_those_O_Å": 2.77, "nearest_O's_metals": "Ga at 1.92 Å (4 O), Ga at 1.96 Å (5 O)", "Bader_charge_e": 0.6}]}, "end_over_the_start_eV": {"r²SCAN": 0.99, "HSE06": 1.02, "DD-PBE0": 1.0, "HISS": 1.01, "HSE06, relaxed": 1.03}, "barrier_eV": {"r²SCAN": 1.74, "HSE06": 1.75, "DD-PBE0": 1.73, "HISS": 1.76, "HSE06, relaxed": 1.76}, "barrier's_range_across_methods": {"eV": 0.03, "percent_of_their_mean": 2}, "zero-point_change_eV": -0.08, "rates": {"100 °C": {"prefactor_THz": 34.0, "log10_of_the_rate_per_second": {"r²SCAN": -10.0, "HSE06": -10.0, "DD-PBE0": -9.8, "HISS": -10.2, "HSE06, relaxed": -10.2}, "range_in_decades": 0.4, "H's_rate_over_D's": 3.8}, "250 °C": {"prefactor_THz": 14.0, "log10_of_the_rate_per_second": {"r²SCAN": -3.7, "HSE06": -3.7, "DD-PBE0": -3.5, "HISS": -3.8, "HSE06, relaxed": -3.8}, "range_in_decades": 0.3, "H's_rate_over_D's": 2.5}, "400 °C": {"prefactor_THz": 8.7, "log10_of_the_rate_per_second": {"r²SCAN": -0.1, "HSE06": -0.1, "DD-PBE0": 0.0, "HISS": -0.2, "HSE06, relaxed": -0.2}, "range_in_decades": 0.2, "H's_rate_over_D's": 2.1}}}], "notes": ["The search ended while the defect was still finding lower forms, so few of this one's hops were tried."]}, {"charge": "−1", "start": {"hydrogen_is": "H on metal", "hydrogen": [{"nearest_O_Å": 2.239, "its_metals": "Ga at 1.66 Å (4 O), Ga at 1.87 Å (4 O)", "Bader_charge_e": -0.48}]}, "search": "22 relaxations at neighbouring places, 15 NEBs and 21 saddles", "ionising": "It can give electrons to the conduction band, as it becomes a hydroxyl. In r²SCAN the lowest such way found has its top 1.87 eV over the start. That is only an upper bound, and has no rate, since the band lies well over its true edge at this k-point.", "hops": [{"hop": "H moves among the metals", "saddles_on_the_way": 2, "H_moves_Å": [1.86], "film's_change": {"furthest_move": "O by 0.69 Å", "move_over_0.5_Å": "3 O and 1 Ga", "bonds_broken": "1 Ga–O and 1 Zn–O", "bonds_made": "1 Ga–O and 1 Zn–O"}, "saddle": {"its_unstable_mode_moves_most": "H", "hydrogen": [{"nearest_O_Å": 2.272, "its_metals": "Ga at 1.68 Å (4 O), Ga at 2.12 Å (4 O)", "Bader_charge_e": -0.46}], "atoms_within_3.5_Å_of_the_moving_H_xyz": "H 0.00 0.00 0.00; Ga 0.82 -0.57 1.35; Ga -0.78 1.79 0.82; O -0.85 0.30 2.08; O 2.43 0.01 0.50; O 1.25 0.41 -2.12; O 0.31 2.69 -0.51; O -0.32 -2.32 -1.50; O 0.81 -2.48 1.32; Ga 0.84 -1.32 -2.53; Ga 0.09 2.02 -2.26; O -2.54 1.76 0.07; Ga -0.65 -3.06 0.21; O 1.26 1.99 2.08; O -1.53 1.31 -2.67; Ga -2.38 -0.70 2.34; Ga 3.02 0.65 -1.57", "imaginary_wavenumber_cm⁻¹": 168}, "end": {"hydrogen_is": "H on metal", "hydrogen": [{"nearest_O_Å": 2.39, "its_metals": "Ga at 1.56 Å (4 O)", "Bader_charge_e": -0.4}]}, "end_over_the_start_eV": {"r²SCAN": 0.16, "HSE06": 0.11, "DD-PBE0": 0.06, "HISS": -0.01, "HSE06, relaxed": 0.11}, "barrier_eV": {"r²SCAN": 0.38, "HSE06": 0.37, "DD-PBE0": 0.36, "HISS": 0.39, "HSE06, relaxed": 0.38}, "barrier's_range_across_methods": {"eV": 0.04, "percent_of_their_mean": 9}, "zero-point_change_eV": -0.03, "rates": {"100 °C": {"prefactor_THz": 2.8, "log10_of_the_rate_per_second": {"r²SCAN": 7.3, "HSE06": 7.5, "DD-PBE0": 7.6, "HISS": 7.1, "HSE06, relaxed": 7.3}, "range_in_decades": 0.5, "H's_rate_over_D's": 1.4}, "250 °C": {"prefactor_THz": 2.2, "log10_of_the_rate_per_second": {"r²SCAN": 8.6, "HSE06": 8.8, "DD-PBE0": 8.9, "HISS": 8.6, "HSE06, relaxed": 8.7}, "range_in_decades": 0.3, "H's_rate_over_D's": 1.2}, "400 °C": {"prefactor_THz": 2.0, "log10_of_the_rate_per_second": {"r²SCAN": 9.4, "HSE06": 9.5, "DD-PBE0": 9.6, "HISS": 9.4, "HSE06, relaxed": 9.5}, "range_in_decades": 0.3, "H's_rate_over_D's": 1.2}}}, {"hop": "H moves among the metals", "saddles_on_the_way": 1, "H_moves_Å": [2.8], "film's_change": {"furthest_move": "O by 0.71 Å", "move_over_0.5_Å": "2 O", "bonds_broken": "1 Ga–O and 1 Zn–O"}, "saddle": {"its_unstable_mode_moves_most": "H", "hydrogen": [{"nearest_O_Å": 2.265, "its_metals": "Ga at 1.70 Å (4 O), Ga at 2.16 Å (4 O)", "Bader_charge_e": -0.49}], "atoms_within_3.5_Å_of_the_moving_H_xyz": "H 0.00 0.00 0.00; Ga -1.39 -0.90 0.39; Ga -0.11 1.24 1.77; O -1.78 -0.22 -1.38; O -0.47 -0.54 2.16; Ga -0.45 0.65 -2.27; O 1.24 2.04 0.80; O 1.09 -0.32 -2.48; Zn 2.07 -1.52 -1.17; O 0.02 2.36 -1.78; O -1.65 -2.70 0.22; O -1.79 2.14 1.57; O -3.02 -0.50 1.44; O 1.06 -3.17 -0.74; Ga 1.84 2.55 -1.37", "imaginary_wavenumber_cm⁻¹": 193}, "end": {"hydrogen_is": "H on metal", "hydrogen": [{"nearest_O_Å": 2.591, "its_metals": "Zn at 1.54 Å (3 O)", "Bader_charge_e": -0.39}]}, "end_over_the_start_eV": {"r²SCAN": -0.2, "HSE06": -0.24, "DD-PBE0": -0.33, "HISS": -0.53, "HSE06, relaxed": -0.24}, "barrier_eV": {"r²SCAN": 0.38, "HSE06": 0.36, "DD-PBE0": 0.34, "HISS": 0.31, "HSE06, relaxed": 0.36}, "barrier's_range_across_methods": {"eV": 0.07, "percent_of_their_mean": 20}, "zero-point_change_eV": -0.04, "rates": {"100 °C": {"prefactor_THz": 57.0, "log10_of_the_rate_per_second": {"r²SCAN": 8.6, "HSE06": 8.8, "DD-PBE0": 9.1, "HISS": 9.5, "HSE06, relaxed": 8.8}, "range_in_decades": 1.0, "H's_rate_over_D's": 1.5}, "250 °C": {"prefactor_THz": 50.0, "log10_of_the_rate_per_second": {"r²SCAN": 10.0, "HSE06": 10.2, "DD-PBE0": 10.4, "HISS": 10.7, "HSE06, relaxed": 10.2}, "range_in_decades": 0.7, "H's_rate_over_D's": 1.3}, "400 °C": {"prefactor_THz": 47.0, "log10_of_the_rate_per_second": {"r²SCAN": 10.8, "HSE06": 10.9, "DD-PBE0": 11.1, "HISS": 11.3, "HSE06, relaxed": 11.0}, "range_in_decades": 0.5, "H's_rate_over_D's": 1.3}}}]}], "note_on_the_runs": "A run of rough relaxations has up to four, with the time of all and the steps of the longest.", "run_times": ["rough r²SCAN relaxations of a search, in our DFT code, 16 runs (175 atoms): 261 to 1,325 s each on 4 vCPUs (AMD EPYC, Intel Xeon).", "rough r²SCAN bands, with their saddles and descents, in our DFT code, 36 runs (175 atoms): 611 to 6,842 s each on 4 vCPUs (AMD EPYC, Intel Xeon).", "rough r²SCAN bands, with their saddles and descents, in our DFT code, 25 runs (175 atoms): 258 to 2,972 s each on 8 vCPUs (AMD EPYC, AMD EPYC 9755, Intel Xeon).", "r²SCAN saddle search and single point, in our DFT code, 6 runs (175 atoms): 245 to 1,438 s each on 8 vCPUs (AMD EPYC, AMD EPYC 9755, Intel Xeon).", "single points in HSE06, DD-PBE0, HISS, with the search for lower states, in our DFT code, 8 runs (175 atoms): 37 to 71 s each on one H100.", "HSE06 saddle search and single point, in our DFT code, 5 runs (175 atoms): 25 to 34 s each on one H100.", "r²SCAN relaxation and single point, in our DFT code, 5 runs (175 atoms): 203 to 331 s each on 8 vCPUs (AMD EPYC, AMD EPYC 9755, Intel Xeon).", "HSE06 relaxation and single point, in our DFT code, 2 runs (175 atoms): 27 to 28 s each on one H100.", "the whole cell's rough r²SCAN force constants, by finite differences, in our DFT code, 7 runs (175 atoms): 181 to 256 s each on one H100.", "HSE06 relaxation and single point, in our DFT code, 3 runs (175 atoms): 524 to 1,064 s each on 16 vCPUs (AMD EPYC, AMD EPYC 9755).", "single points in HSE06, DD-PBE0, HISS, with the search for lower states, in our DFT code, 2 runs (175 atoms): 847 to 922 s each on 16 vCPUs (AMD EPYC)."]}